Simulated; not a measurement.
{"formula": "LaY2Ru", "space_group": "Cmcm", "property": "magnetic moments under pressure", "method": {"name": "r²SCAN, from cells of slightly less and more volume with the shape and atoms relaxed, at 0 K", "program": "dft", "known_error": "In our tests of r²SCAN on three strongly magnetic metals, the net moment's fall with pressure was within 12% of the measured one in two of them, but three times too small in YFe₂, and in 29 crystals whose d ln m/d ln V was 1 or more, another meta-GGA found no magnetic order in half, and typically differed by a factor of two in the rest."}, "caution": "The crystal's structure or ground state is in some doubt; see the notes after the results.", "structure": {"cell": {"a": 3.875, "b": 12.397, "c": 9.556}, "sites": [["La", "4c", 0, 0.0831, 0.25], ["Y", "8f", 0, 0.3533, 0.0749], ["Ru", "4c", 0, 0.737, 0.25]], "relaxed_in": "r²SCAN", "starting_structure": "a calculated one from the Alexandria database"}, "values": {"log_moment_slope_with_log_volume": 2.32, "hydrostatic_bulk_modulus_GPa": 42.9}, "ground_state": {"method": "r²SCAN", "program": "dft", "energy_above_hull_meV_per_atom": 38, "magnetic_order": "ferromagnetic", "kind_of_order_is_decided_in_this_method": false}, "notes_on_the_results": {"notes": ["With 2% less and more volume (steps of 0.02 in ln V), and the shape and atoms relaxed, in the same magnetic order, the pressure changes by +0.90 and −0.82 GPa, which is a bulk modulus of 42.9 GPa. Each 1% of volume changes a by 0.15%, b by 0.47% and c by 0.38%.", "The integral of the spin density's size, which is 0.13 μB per atom, changes by −5.59% when squeezed and by +3.68% when stretched, so d ln m/d ln V is 2.32. The net moment changes by −0.032 and +0.026 μB per formula unit.", "The remaining notes are on the crystal's structure and ground state.", "Another structure of this formula, one from Alexandria in space group Pnma, lies 38 meV per atom below the crystal.", "The magnetic order is undecided, since a rougher run with opposed spins, which are slight within the atomic spheres, ended near or below parallel spins and wasn't followed up. DFT often gives a metal weak moments that the real one lacks, so this one's may not be real."]}, "run_times": {"this_property": ["r²SCAN relaxation in a fixed cell, 6 runs (8 atoms, 432 k-points, spin-polarised): from 28 s (2 steps) to 88 s (5 steps) on 16 vCPUs, summing to 6.3 min."]}}